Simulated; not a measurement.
{"formula": "Ti3Nb2In3", "space_group": "Immm", "property": "Bader charges", "method": {"name": "r²SCAN, with Bader's analysis of the density", "program": "our DFT code", "known_error": "In our tests on over 100 crystals, our DFT code's and VASP's mean charges of an element differed by 0.01 e in the median, and by about 0.3 e at most, in perchlorates, where our DFT code's match a calculation with all the electrons."}, "notes": ["A Bader charge is not an oxidation state: in a salt it's usually smaller, and in an alloy it also counts how the atoms share the space.", "Our own script averages the atoms' charges, and gives any maximum of the density on a bond between two like atoms of a non-metal or metalloid to those atoms.", "Electrons between the atoms, as in an electride, count as an atom's unless the density has a maximum there.", "The remaining notes are on the crystal's structure and ground state.", "r²SCAN can give a metal moments that are too large, or that the real one lacks, and can choose the wrong order."], "values": {"mean_charges_e": {"Ti": 0.88, "Nb": 0.06, "In": -0.92}, "mean_basin_volumes_Å3": {"Ti": 13.6, "Nb": 19.6, "In": 24.0}}, "structure": {"cell": {"a": 3.934, "b": 4.367, "c": 17.676}, "sites": [["Ti", "2a", 0, 0, 0], ["Ti", "4j", 0.5, 0, 0.1231], ["Nb", "4i", 0, 0, 0.2437], ["In", "2c", 0.5, 0.5, 0], ["In", "4j", 0.5, 0, 0.3708]], "relaxed_in": "r²SCAN", "starting_structure": "a calculated one from the Alexandria database"}, "ground_state": {"method": "r²SCAN", "program": "our DFT code", "energy_above_hull_meV_per_atom": 37, "magnetic_order": "antiferromagnetic"}, "run_times": {"this_property": ["Our DFT code, r²SCAN single point with Bader charges (16 atoms, 400 k-points, spin-polarised): 1.7 min on 16 vCPUs (AMD EPYC)."]}}